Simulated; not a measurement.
{"formula": "MgZn2N2", "space_group": "P-3m1", "property": "point defect", "of": {"defect": "Mg on Zn's site"}, "method": {"name": "HSE06 supercell at one k-point, with the atoms held where r²SCAN left them after a search in PBEsol, and corrected for its size", "program": "VASP 6.6.1, with our DFT code for the band gap and the permittivities, and pydefect 0.10.1 for the correction"}, "notes": ["Charges from +2 to −2 were calculated, in a supercell of 90 atoms whose images lie 9.9 Å apart. There, at one mean-value k-point, away from Γ, VASP relaxed 16 defect structures with PBEsol, and then, with r²SCAN, the best at each charge that the defect held. A relaxation stops, often at its first step in the second functional, once it is predicted to gain under 4 meV more in the first or 8 meV in the second, and that gain is counted. One that runs out of steps may have up to 50 meV left. The size correction (after Kumagai and Oba) uses a static permittivity of 18 to 59 by axis.", "VASP then ran HSE06 on one of the defect's structures and on the perfect cell, with the atoms held. Those are the states that were stable in r²SCAN or might become so, and the hybrid hasn't tested any other charge. The valence-band top is the perfect cell's highest level, moved by r²SCAN's step from its k-point to the true top, and the gap of 1.5 eV is HSE06's by our DFT code.", "An electron that might trap itself beside it wasn't sought. Only the nearest neighbours are listed, so longer bonds may be left out."], "structure": {"cell": {"a": 3.309, "c": 5.73}, "sites": [["Mg", "1a", 0, 0, 0], ["Zn", "2d", "1/3", "2/3", 0.3476], ["N", "2d", "1/3", "2/3", 0.7665]], "relaxed_in": "r²SCAN", "starting_structure": "a calculated one from the Alexandria database"}, "values": {"host_band_gap_eV": 1.45, "stable_charges": [0], "transition_levels": []}, "ground_state": {"method": "r²SCAN", "program": "our DFT code", "energy_above_hull_meV_per_atom": 30, "magnetic_order": "none"}, "notes_on_the_results": {"notes": ["The defect is neutral at every Fermi level, with no level found in the gap. No positive state was found to be stable in the gap. No negative state was found to be stable in the gap.", "Counting from the valence-band top, the study from r²SCAN's energies, in the same gap, has no level in the gap.", "At a charge of 0, it has 4 N at 2.06 to 2.20 Å, where Zn had 4 N at 2.02 to 2.40 Å.", "The remaining notes are on the crystal's structure and ground state.", "At its size, the gap in r²SCAN is typically 20 to 40% too narrow, by our tests, and can be under half the real one."], "on_the_method": {"known_error": "This sort of defect wasn't checked systematically, but donors' levels deeper than 0.1 eV were 0.3 eV from measured ones on average, and anion vacancies' 0.5 eV."}}, "run_times": {"this_property": ["Our DFT code, r²SCAN single point (5 atoms, 196 k-points): 4 s on 4 vCPUs (AMD EPYC).", "Our DFT code, HSE06 single point (5 atoms, 320 k-points): 12 s on 16 vCPUs (AMD EPYC).", "Our DFT code, r²SCAN single point with band energies (5 atoms, 375 k-points, bands at 4 k-points): 5 s on 4 vCPUs (AMD EPYC).", "Our DFT code, r²SCAN DFPT Γ-point phonons, permittivity and Born charges with their ground state (5 atoms, 847 k-points, further k-points of its own for the field's response): 34 s on 4 vCPUs (Intel Xeon 6975P-C).", "pydefect, finite-size charge corrections, 16 runs: 2 to 4 s each on 4 vCPUs (AMD EPYC), summing to 38 s.", "Its runs, timed or not, include those on the perfect crystal, and the semilocal search for the defect's structures."]}}